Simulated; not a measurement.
{"formula": "TlC3ON3", "space_group": "C2/c", "property": "orbital make-up of the electronic states", "method": {"name": "r²SCAN, with Löwdin's projections of the states", "program": "our DFT code", "known_error": "In our tests on 61 crystals, our DFT code and VASP agreed within 0.05 eV on a centre and 1 point on a share nine times in ten, but another choice of orbitals often changes a share by 10 to 60% of itself, and typically moves a centre by 0.1 eV, or by 0.3 for an early metal's d and 0.7 for a metal's p."}, "notes": ["Our DFT code projects the states on free atoms' orbitals, made orthogonal by Löwdin's method, and our own script averages over energy, so counts and shares are approximate.", "A shell's centre is the mean energy of the middle 80% of its filled states, over all its element's atoms, and its marks are the means around their 10% and 90% points. Its count includes its share of the bonds, so a formally empty shell has one too.", "Energies are from the valence-band top, and states are counted down to −12 eV, or −17 for Tl 6s. A shell may have gaps between its marks, so its centre is a mean and needn't be a level. Weight in a distant band can pull a mark far out, and the centre too.", "The shares of the highest filled and the lowest empty state are means over any states that are degenerate with them. Those within 0.3 eV can differ, since a flatter band nearby can outweigh that state.", "The rest of the states lies in shells that aren't named, such as most elements' outer s, or in no orbital, as between the atoms.", "These states are calculated without spin–orbit coupling, which would split Tl 6p.", "The remaining notes are on the crystal's structure and ground state.", "The gap in r²SCAN is typically 20 to 30% too narrow, by our tests."], "caution": "Some of these results are doubtful; see the notes after them.", "structure": {"cell": {"a": 15.444, "b": 8.208, "c": 10.583, "beta": 130.44}, "sites": [["Tl", "8f", 0.1642, 0.0604, 0.323], ["C", "8f", 0.0335, 0.2771, 0.9332], ["C", "8f", 0.0707, 0.3409, 0.6205], ["C", "8f", 0.1218, 0.4721, 0.7328], ["O", "8f", 0.0727, 0.1714, 0.4587], ["N", "8f", 0.1211, 0.2861, 0.562], ["N", "8f", 0.1198, 0.2229, 0.9822], ["N", "8f", 0.1616, 0.4173, 0.3225]], "relaxed_in": "r²SCAN", "starting_structure": "a measured one from the Crystallography Open Database"}, "values": {"filled_shells": {"Tl 6s": {"electrons_per_atom": 1.9, "centre_eV": -3.5, "lower_mark_eV": -6.3, "upper_mark_eV": -2.0}, "Tl 6p": {"electrons_per_atom": 0.5, "centre_eV": -3.97, "lower_mark_eV": -7.3, "upper_mark_eV": -0.6}, "C 2p": {"electrons_per_atom": 2.2, "centre_eV": -5.78, "lower_mark_eV": -10.8, "upper_mark_eV": -2.4}, "O 2p": {"electrons_per_atom": 4.3, "centre_eV": -4.27, "lower_mark_eV": -8.2, "upper_mark_eV": -0.5}, "N 2p": {"electrons_per_atom": 3.3, "centre_eV": -4.74, "lower_mark_eV": -7.2, "upper_mark_eV": -2.2}}, "shares_within_0.3_eV_of_the_valence_band_top_percent": {"O 2p": 49, "N 2p": 21, "Tl 6s": 11, "Tl 6p": 5, "C 2p": 4, "the rest": 10}, "shares_within_0.3_eV_of_the_conduction_band_bottom_percent": {"N 2p": 54, "O 2p": 21, "C 2p": 17, "Tl 6p": 5, "the rest": 3}, "shares_of_the_highest_filled_state_percent": {"O 2p": 47, "N 2p": 20, "Tl 6s": 15, "C 2p": 4, "Tl 6p": 3, "the rest": 10}, "shares_of_the_lowest_empty_state_percent": {"N 2p": 52, "C 2p": 19, "O 2p": 18, "Tl 6p": 8, "the rest": 3}}, "ground_state": {"method": "r²SCAN", "program": "our DFT code", "energy_above_hull_meV_per_atom": 579, "magnetic_order": "none"}, "notes_on_the_results": {"notes": ["What a shell has below the lowest energy that is counted, as in the 2s bands of N, O and F, is left out, so its count can be short. That limit may run through a band here, so the marks and centres of C 2p may depend on it."]}, "run_times": {"this_property": ["Our DFT code, r²SCAN single point with density of states (32 atoms, 4×4×4 k-mesh, 9×9×9 k-mesh for the density of states): 1.7 min on 16 vCPUs (AMD EPYC)."]}}